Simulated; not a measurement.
{"formula": "C16H11BrO", "space_group": "Pc", "property": "orbital make-up of the electronic states", "method": {"name": "r²SCAN+rVV10, with Löwdin's projections of the states", "program": "our DFT code", "known_error": "In our tests on 61 crystals, our DFT code and VASP agreed within 0.05 eV on a centre and 1 point on a share nine times in ten, but another choice of orbitals often changes a share by 10 to 60% of itself, and typically moves a centre by 0.1 eV, or by 0.3 for an early metal's d and 0.7 for a metal's p."}, "notes": ["Our DFT code projects the states on free atoms' orbitals, made orthogonal by Löwdin's method, and our own script averages over energy, so counts and shares are approximate.", "A shell's centre is the mean energy of the middle 80% of its filled states, over all its element's atoms, and its marks are the means around their 10% and 90% points. Its count includes its share of the bonds, so a formally empty shell has one too.", "What a shell has below the lowest energy that is counted, as in the 2s bands of N, O and F, is left out, so its count can be short.", "Energies are from the valence-band top, and states are counted down to −12 eV. A shell may have gaps between its marks, so its centre is a mean and needn't be a level. Weight in a distant band can pull a mark far out, and the centre too.", "The shares of the highest filled and the lowest empty state are means over any states that are degenerate with them. Those within 0.3 eV can differ, since a flatter band nearby can outweigh that state.", "The rest of the states lies in shells that aren't named, such as most elements' outer s, or in no orbital, as between the atoms.", "These states are calculated without spin–orbit coupling, which would split Br 4p.", "The remaining notes are on the crystal's structure and ground state.", "In a crystal of molecules, the gap in r²SCAN+rVV10 was typically 35 to 45% narrower than by G₀W₀ in our tests."], "values": {"filled_shells": {"C 2p": {"electrons_per_atom": 2.8, "centre_eV": -4.86, "lower_mark_eV": -9.3, "upper_mark_eV": -1.2}, "H 1s": {"electrons_per_atom": 0.7, "centre_eV": -5.78, "lower_mark_eV": -9.8, "upper_mark_eV": -3.1}, "O 2p": {"electrons_per_atom": 4.6, "centre_eV": -3.25, "lower_mark_eV": -6.7, "upper_mark_eV": -0.5}, "Br 4p": {"electrons_per_atom": 5.0, "centre_eV": -2.7, "lower_mark_eV": -5.9, "upper_mark_eV": -1.4}}, "shares_within_0.3_eV_of_the_valence_band_top_percent": {"C 2p": 79, "Br 4p": 10, "O 2p": 8, "H 1s": 2, "the rest": 1}, "shares_within_0.3_eV_of_the_conduction_band_bottom_percent": {"C 2p": 82, "O 2p": 14, "Br 4p": 1, "the rest": 3}, "shares_of_the_highest_filled_state_percent": {"C 2p": 80, "O 2p": 9, "Br 4p": 8, "H 1s": 2, "the rest": 1}, "shares_of_the_lowest_empty_state_percent": {"C 2p": 81, "O 2p": 13, "Br 4p": 2, "H 1s": 1, "the rest": 4}}, "structure": {"cell": {"a": 6.02, "b": 4.716, "c": 21.235, "beta": 100.77}, "sites": [["C", "2a", 0, -0.0003, 0], ["C", "2a", 0.0147, 0.2894, 0.9088], ["C", "2a", 0.0956, 0.406, 0.853], ["C", "2a", 0.1118, 0.0789, 0.9513], ["C", "2a", 0.4834, 0.2798, 0.7125], ["C", "2a", 0.5538, 0.3796, 0.6581], ["C", "2a", 0.6158, 0.0837, 0.7511], ["C", "2a", 0.6996, 0.3401, 0.9632], ["C", "2a", 0.741, 0.3652, 0.3622], ["C", "2a", 0.7579, 0.2955, 0.6424], ["C", "2a", 0.7957, 0.1304, 0.0058], ["C", "2a", 0.8192, 0.0156, 0.2358], ["C", "2a", 0.8107, 0.4193, 0.9142], ["C", "2a", 0.8877, 0.0973, 0.6812], ["C", "2a", 0.9294, 0.3747, 0.3247], ["C", "2a", 0.9611, 0.2276, 0.2726], ["H", "2a", 0.0452, 0.0246, 0.6687], ["H", "2a", 0.0695, 0.166, 0.5334], ["H", "2a", 0.1158, 0.2782, 0.2553], ["H", "2a", 0.2695, -0.02, 0.9454], ["H", "2a", 0.3277, 0.352, 0.7256], ["H", "2a", 0.5569, 0.0116, 0.7934], ["H", "2a", 0.5404, 0.4375, 0.9682], ["H", "2a", 0.5771, 0.4228, 0.3332], ["H", "2a", 0.7199, 0.1557, 0.3825], ["H", "2a", 0.7102, 0.0669, 0.0441], ["H", "2a", 0.8127, 0.3815, 0.6006], ["O", "2a", 0.2655, 0.3314, 0.8332], ["Br", "2a", 0.3598, 0.373, 0.1023]], "relaxed_in": "r²SCAN+rVV10", "starting_structure": "a measured one from the Crystallography Open Database"}, "ground_state": {"method": "r²SCAN+rVV10", "program": "our DFT code", "energy_above_hull_meV_per_atom": 199, "magnetic_order": "none"}, "run_times": {"this_property": ["Our DFT code, r²SCAN+rVV10 single point with density of states (58 atoms, 90 k-points, 360-point k-mesh for the density of states): 3.5 min on 16 vCPUs (AMD EPYC)."]}}